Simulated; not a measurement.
{"formula": "Fe3NiIr2", "space_group": "Cmmm", "property": "magnetocrystalline anisotropy and orbital moments", "method": {"name": "r²SCAN with spin–orbit coupling, in the projected form, by second variation, summed by tetrahedra", "program": "dft", "known_error": "On 20 ferromagnetic metals in our tests, given their measured structures and orders, it had the measured easy direction for 16 and the anisotropy constant within a factor of two for 10, but another order can reverse its sign. r²SCAN has no unique form for spins that can tilt. On 60 random magnets with small cells, in the DFT code but with smearing, older PAW data and coarser k-meshes, the spin–orbit part in its multicollinear form, which we trust less, differed from the projected form's by a median of 21%, and had the other sign for 6. In the projected form, second variation came within 10% of self-consistent runs for 56 of the 58 of those that had both."}, "notes": ["With so heavy an element, second variation can be a third off a self-consistent result.", "The anisotropy is for 0 K, and includes the dipolar energy. We haven't tested the orbital moments against measurements.", "The remaining notes are on the crystal's structure and ground state.", "r²SCAN puts the magnetic metals Cr, Fe and Co too low in energy beside many of their compounds, so one that has been made can seem unstable, most of all where that element is among its competing phases.", "r²SCAN can give a metal moments that are too large, or that the real one lacks, and can choose the wrong order."], "values": {"anisotropy_constant_MJ_per_m3": 0.14, "anisotropy_energy_meV_per_magnetic_atom": 0.023, "hard_axis": "c", "direction_is_clear_of_the_k_point_error": false, "orbital_moments_μB": {"spins along a": {"Fe1": 0.088, "Fe2": 0.074}, "spins along b": {"Fe1": 0.066, "Fe2": 0.09}}}, "structure": {"cell": {"a": 3.84, "b": 11.447, "c": 3.457}, "sites": [["Fe", "2a", 0, 0, 0], ["Fe", "4i", 0, 0.3363, 0], ["Ni", "2c", 0.5, 0, 0.5], ["Ir", "4j", 0, 0.1633, 0.5]], "relaxed_in": "r²SCAN", "starting_structure": "a calculated one from the Alexandria database"}, "ground_state": {"method": "r²SCAN", "program": "dft", "energy_above_hull_meV_per_atom": 48, "magnetic_order": "antiferromagnetic"}, "notes_on_the_results": {"notes": ["In the calculated order, spins are opposed in all of the Fe1–Fe2 pairs at 2.68 Å and in all of the Fe2–Fe2 pairs at 2.75 Å. An element's sites are numbered as they come in the structure. The real crystal's pattern can be another.", "Spin–orbit coupling is added to the collinear state by second variation. In r²SCAN the spin moments within atomic spheres are Fe1 ±3.13, Fe2 ±3.17 μB.", "The easiest direction comes out as a. Spins along b cost 0.023 meV per magnetic atom more, and along c, the hardest, 1.380. The barrier between the first two is K = 0.14 MJ/m³, to within about 0.17 from the k-points and how they are summed. K is too near its error, so which direction is easier isn't settled.", "In meV per magnetic atom, the energy along b less that along a is made of +0.079 from spin–orbit coupling in second variation with smearing, −0.055 from removing the smearing and −0.002 from the dipolar fields between the atoms (without a sample's shape). Half the change in each element's spin–orbit energy is Fe −0.010, Ni −0.044, Ir +0.064. That splits what two elements cause together equally between them, and would add up to the first part if second order were exact. Here the shares add up to +0.010, which is far from it, so they are at best a rough guide to which element causes the anisotropy.", "Orbital moments are means over a site's atoms, projected on orthogonalised (Löwdin) atomic orbitals, in second variation, and positive where parallel to the atom's spin.", "The dipolar part is summed over the spin density of the run without spin–orbit coupling. It leaves out each atom's field on itself, taking an atom to be all the points that lie nearest to it.", "In its projected form, r²SCAN sees the spin density only along the direction that is being tested, so a tilt of the spins away from that direction has no exchange field.", "The finest k-mesh has 9,720 points. The directions' energies are summed on it by tetrahedra, which have no smearing but converge more slowly with the k-mesh. The density, the spin and orbital moments and the elements' shares have a Gaussian smearing of 0.1 eV. The PAW data and the cutoff, of 627 eV, are the defaults of the DFT code."]}, "run_times": {"this_property": ["r²SCAN single point (12 atoms, 360 k-points, spin-polarised): 46 s on 8 vCPUs (Intel Xeon).", "NumPy and SciPy, dipolar sum over the spin density: 7 s on 8 vCPUs (Intel Xeon).", "r²SCAN single point with force-theorem magnetic anisotropy, continued from the converged state, 2 runs (12 atoms, 360 k-points, spin-polarised): 8.0 min (2,880-point k-mesh for the non-self-consistent bands) and 21 min (9,720-point k-mesh for the non-self-consistent bands) on 8 vCPUs (Intel Xeon).", "Together these used 4.0 vCPU-hours."]}}